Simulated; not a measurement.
{"formula": "BaSi(PO4)2", "space_group": "C2/m", "property": "effective masses", "method": {"name": "r²SCAN without spin–orbit coupling or phonons, as the bare bands' conductivity masses, averaged over each edge's carriers at 300 K", "program": "The DFT code and BoltzTraP2 26.3.1", "known_error": "In our tests against HSE06 with spin–orbit coupling, r²SCAN's mean masses were 8% off for the electrons of 12 semiconductors and 13% off for the holes of nine, which were mostly too light."}, "notes": ["A carrier's mass is the harmonic mean over directions.", "The distance to the next band is the least at one k-point, among the states within 0.1 eV of the edge.", "Coordinates of k are in the reciprocal axes of the conventional cell.", "The remaining notes are on the crystal's structure and ground state.", "The gap in r²SCAN is typically 20 to 30% too narrow, by our tests."], "structure": {"cell": {"a": 7.902, "b": 4.974, "c": 7.659, "beta": 94.73}, "sites": [["Ba", "2a", 0, 0, 0], ["Si", "2c", 0, 0, 0.5], ["P", "4i", 0.3658, 0, 0.6909], ["O", "4i", 0.2171, 0, 0.5524], ["O", "4i", 0.3203, 0, 0.8793], ["O", "8j", 0.0233, 0.2478, 0.3348]], "relaxed_in": "r²SCAN", "starting_structure": "a calculated one from the Open Quantum Materials Database"}, "values": {"electron_mass_mₑ": 0.54, "electron_masses_by_direction_mₑ": {"at 39° from the normal to the bc plane": 0.52, "along b": 0.52, "at 39° from c": 0.6}, "electron_density_of_states_mass_mₑ": 0.53, "effective_density_of_conduction_states_at_300_K_per_cm3": 9.8e+18, "conduction_bottom_at": "Γ", "distance_to_the_next_conduction_band_eV": 1.21, "hole_mass_mₑ": 2.3, "hole_masses_by_direction_mₑ": {"along b": 1.0, "at 37° from c": 3.5, "at 37° from the normal to the bc plane": 17}, "hole_density_of_states_mass_mₑ": 4.0, "effective_density_of_valence_states_at_300_K_per_cm3": 2e+20, "valence_top_at": "zone-boundary point k = (0, 0, 0.5)", "distance_to_the_next_valence_band_eV": 0.22}, "ground_state": {"method": "r²SCAN", "program": "dft", "energy_above_hull_meV_per_atom": 0, "magnetic_order": "none"}, "run_times": {"this_property": ["r²SCAN single point with band energies (12 atoms, 64 k-points, bands at 105 k-points): 13 s on 4 vCPUs (AMD EPYC).", "r²SCAN single point with band energies, 4 runs (12 atoms, 64 k-points): from 6 s (bands at 284 k-points) to 18 s (bands at 254 k-points) on 16 vCPUs, summing to 42 s.", "BoltzTraP2, band interpolation and Boltzmann transport (12 atoms, 3 bands, 607 irreducible k-points): 8 s on 4 vCPUs (AMD EPYC).", "Together these used 13 vCPU-minutes."]}}